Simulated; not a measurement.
{"film": "amorphous Ga₂O₃", "defect": "one added H", "method": "Plane-wave PAW DFT in VASP 6.6.1, with the potentials In_d, Ga_d_GW, Zn, O and H, at 450 eV, in a periodic amorphous cell of about 72 metal atoms, made self-consistent at the one k-point (¼, ¼, ¼). Each run begins with a rough one in PBEsol, which in a charged cell gives a BRMIX warning, as it starts from neutral atoms. Every run is a single point at a structure that r²SCAN relaxed in our DFT code, in a cell that a learned potential had quenched. A defect's structure is a minimum from a search about one site. It needn't be the lowest there, nor its charge the stable one. The cell has one defect for about 100 O, and a uniform background cancels any charge. Its O are matched to the perfect film's by the least movement, which also names any vacant site, and a distance from the defect is from the nearest of that site and its H. r²SCAN and LAK are meta-GGAs, and HSE06 is a screened hybrid. A shift is a core electron's binding energy, as XPS sees it, less its element's mean in the perfect cell. An initial-state shift has no hole, and is that of the depth of r²SCAN's 1s level, for the metals too. A shift with the hole comes from the cost in total energy of taking an electron from one atom's O 1s, In 3d, Ga 2p or Zn 2p shell and out of the cell, while the valence electrons relax, without spin, and the atoms and the other core electrons are held. That cost less the 1s level's depth is set against its mean over eight O, or two atoms of that metal, drawn at random from the perfect cell, and the difference is added to the initial-state shift. A defect's cell is aligned with the perfect one on the levels of the half of the atoms that lie furthest from the defect. The atoms described are any hydroxyl's O, the nearest metal to any H on metal and, where electrons are trapped, the nearby metal or pair of metals whose spheres gain most s electrons in r²SCAN. Beside an H, those must also match the metals that hold the electrons in our DFT code. If that leaves no O or no metal, the most changed one is added, which is that within 4 Å whose 1s level the defect moves most, up or down. In, Ga and Zn count as bonded to O within 2.65, 2.35 and 2.5 Å, and to H within 2.45, 2.2 and 2.25, and H to O within 1.3.", "film's_making": "The film is modelled by 8 cubic, periodic and stoichiometric cells of 180 atoms, with no surface and no hydrogen of their own. A learned potential cooled each from a melt, at 10 K/ps from 1,900 to 700 K, at no pressure. r²SCAN relaxed the cells to zero pressure, though a cube keeps a shear stress of about 1 GPa, and aged them: it put a vacancy (neutral, and +2) or a proton at each O, or a hydride beside each metal atom, relaxed, undid that and relaxed again, and kept any form that was over 0.04 eV lower with no O–O or metal–metal bond. A wider search can still find lower ones. A sputtered or ALD film isn't made so, and its structure may differ.", "known_errors": "An initial-state shift can have the wrong sign beside a defect: in our first 450 or so defects, r²SCAN's hole added 0.4 to 1.0 eV at a hydroxyl, and took 0.3 to 1.0 eV from a metal with trapped electrons, 0.2 ± 0.1 from a hydride's metal and 0.1 ± 0.2 from an O beside a vacancy. Beside a charged defect that was alone, with no free carriers, the shifts would be roughly 0.2 eV higher for each positive charge and lower for each negative one, which can be 100% of them, and that isn't added. The few drawn atoms leave the zero of the shifts with a hole unsure by about 0.04 eV, or 8% of a shift of 0.5 eV. In five defects' cells, a cutoff of 600 eV or four k-points moved r²SCAN's shifts by at most 0.01 eV, or 2% of their mean size. Between gases, such shifts were within about 5% of those of PySCF with all electrons, though each metal had only two or three gases. No larger cell was tried, and no second code has repeated a film.", "lab_check": "Against hydroxyls' measured O 1s shifts in eight crystalline hydroxides and oxyhydroxides, r²SCAN's were 14% (0.16 eV) off on average, mostly too small, which passes our bar of 25%. LAK's and HSE06's were 12% off. In amorphous InGaZnO₄, ZnGa₂O₄ and ZnAl₂O₄, seven separations of O 1s from a metal's line, less the same in that metal's own oxide, were 92% (0.23 eV) off in r²SCAN, which misses that bar, though the sources themselves scatter by 0.1 to 0.3 eV. The shifts of metal–metal bonds in GaSe and InSe had the right sign and were 33% too small, but are too few for a test. No shift at a vacancy or a hydride was checked.", "series": "XPS shifts: added H atoms in amorphous Ga₂O₃", "cell": {"name": "cell 5, site 136", "atoms_with_no_defect": "Ga72 O108", "side_Å": 12.87, "film's_density_g/cm³": 5.26}, "charge": "−1", "hydrogen_is": "a hydroxyl", "atoms_within_4_Å_of_the_defect_or_described_below,_by_their_numbers_in_this_cell,_xyz_in_Å": "H 180: 0.00 0.00 0.00; O 178: 0.81 -0.52 0.08; O 136: -0.11 -0.29 -2.43; O 103: 1.36 1.85 -0.86; Ga 15: 1.20 -1.11 1.85; Ga 33: 2.50 0.44 -0.35; O 134: -2.11 -0.87 1.49; O 150: -1.77 2.23 0.56; O 157: -2.74 -0.15 -1.20; Ga 60: 0.41 1.55 -2.61; Ga 45: -2.50 1.60 -0.97; Ga 36: 1.28 -1.49 -2.50; O 162: 2.98 -0.36 1.32; Ga 35: -0.93 -2.28 2.26; O 171: -1.23 2.25 -2.15; Ga 58: -1.81 -1.15 -2.60; O 145: 2.83 -0.87 -1.70; Ga 12: -3.04 -1.58 0.08; O 156: 0.94 -0.02 3.37; O 104: -2.45 -2.53 -1.48; O 173: 0.83 -3.23 -2.09", "about_this_form": ["A wider search in r²SCAN has since found a lower form at this site and charge.", "Its H is bonded as at charge +1, and metals nearby trap the two further electrons. Except in Ga-rich films with no In, such forms nearly always lie over their site's form at +1 in HSE06, even with the Fermi level at the conduction edge.", "The film doesn't go back once this defect is undone, so its changes include a lasting rearrangement."], "atoms": [{"line": "O 1s of atom 178", "is": "a hydroxyl's O", "neighbours_(and_how_many_O_each_metal_has)": "Ga at 1.91 Å (3 O), Ga at 2.00 Å (5 O); H at 0.963 Å", "from_the_defect_Å": 0.96, "in_the_perfect_film": "Ga at 1.76 Å (4 O), Ga at 1.83 Å (5 O)", "moved_from_there_Å": 1.78, "initial-state_shift_in_r²SCAN_eV": -0.1, "of_which_the_change_from_the_perfect_film_eV": 0.99, "shift_with_the_hole_eV": {"r²SCAN": 0.39, "LAK": 0.47, "HSE06": 0.36}}, {"line": "Ga 2p of atom 35", "is": "a metal with a share of the trapped electrons", "neighbours": "O at 1.92, 2.01, 2.01 and 2.11 Å; nearest metal Ga at 2.46 Å", "from_the_defect_Å": 3.34, "in_the_perfect_film": "O at 1.83, 1.91, 1.94, 1.97 and 2.01 Å; nearest metal Ga at 2.83 Å", "moved_from_there_Å": 0.26, "s_electrons_gained_in_r²SCAN": 0.12, "initial-state_shift_in_r²SCAN_eV": -0.49, "of_which_the_change_from_the_perfect_film_eV": 0.2, "shift_with_the_hole_eV": {"r²SCAN": -1.01, "LAK": -1.03, "HSE06": -1.08}}, {"line": "Ga 2p of atom 15", "is": "a metal with a share of the trapped electrons", "neighbours": "O at 1.89, 1.91 and 2.00 Å; nearest metal Ga at 2.46 Å", "from_the_defect_Å": 2.48, "in_the_perfect_film": "O at 1.76, 1.82, 1.86 and 2.14 Å; nearest metal Ga at 2.94 Å", "moved_from_there_Å": 0.34, "s_electrons_gained_in_r²SCAN": 0.08, "initial-state_shift_in_r²SCAN_eV": -0.31, "of_which_the_change_from_the_perfect_film_eV": -0.34, "shift_with_the_hole_eV": {"r²SCAN": -0.8, "LAK": -0.82, "HSE06": -0.86}}], "other_atoms_within_4_Å": {"columns": "the atom (and its neighbours), its distance from the defect in Å, its initial-state shift in r²SCAN, and the change in that from the perfect film, in eV", "rows": ["O 136 (Ga3) 2.45 0.15 -0.15", "O 103 (Ga3) 2.45 -0.58 -0.44", "Ga 33 (5 O, was 4 O) 2.56 -0.01 -0.42", "O 134 (Ga3) 2.73 -0.64 0.09", "O 150 (Ga3) 2.90 -0.04 0.08", "O 157 (Ga3) 2.99 -0.27 -0.05", "Ga 60 (5 O) 3.06 0.16 -0.10", "Ga 45 (4 O) 3.12 -0.20 0.04", "Ga 36 (4 O) 3.18 0.22 -0.04", "O 162 (Ga3) 3.28 -0.21 -0.77", "O 171 (Ga3) 3.34 -0.15 -0.07", "Ga 58 (5 O) 3.37 0.01 -0.03", "O 145 (Ga3) 3.41 0.09 -0.28", "Ga 12 (5 O, was 4 O) 3.43 0.10 0.03", "O 156 (Ga3) 3.50 -0.81 -0.41", "O 104 (Ga3) 3.82 -0.02 -0.04", "O 173 (Ga3) 3.94 0.53 0.04"]}, "initial-state_shifts_in_r²SCAN_of_the_cell's_107_O_other_than_a_hydroxyl's": {"mean_change_from_the_perfect_film_of_the_11_within_4_Å_eV": -0.18, "greatest_eV": {"here": 0.72, "at_the_same_sites_in_the_perfect_film": 1.3}, "number_over_+0.8_eV": {"here": 0, "at_the_same_sites_in_the_perfect_film": 1}}, "rough_addition_to_the_shifts_beside_the_defect_if_it_were_alone,_with_no_background_or_free_carriers,_as_a_point_charge_in_the_film's_calculated_static_permittivity_eV": -0.24, "mean_seconds_for_one_hole_on_16_vCPUs,_with_the_last_two_starting_from_r²SCAN's_orbitals": {"the start in PBEsol": 343, "r²SCAN": 348, "LAK": 360, "HSE06": 2547}, "run_times": ["r²SCAN ground state, with core levels and field gradients, in VASP, 2 runs (180 to 181 atoms): 764 to 770 s each on 16 vCPUs (AMD EPYC).", "single points with a core hole in r²SCAN, then LAK, then HSE06, in VASP, 3 runs (181 atoms): 3,345 to 3,921 s each on 16 vCPUs (AMD EPYC, Intel Xeon).", "LAK ground state, with core levels and field gradients, in VASP (181 atoms): 979 s on 16 vCPUs (AMD EPYC).", "HSE06 ground state, with core levels and field gradients, in VASP (181 atoms): 3,171 s on 16 vCPUs (Intel Xeon)."]}